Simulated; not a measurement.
{"formula": "Hg3(AsO4)Br", "space_group": "P2_13", "property": "electric field gradients and quadrupole couplings", "method": {"name": "r²SCAN", "program": "dft", "known_error": "These runs use's own PAW data, which differ from the ground state's."}, "notes": ["The gradients are for atoms at rest. Vzz is the tensor's principal value of largest size. A coupling is the size of eQVzz/h, for the isotope's tabulated quadrupole moment Q (Stone, IAEA, INDC(NDS)-0833, 2021). A site's number counts its element's sites in the structure's order.", "Spin–orbit coupling is left out, which can move the gradients at and beside Hg. In our tests it moved some heavy elements' by next to nothing, and Bi's in Bi₂Se₃ by over half.", "We haven't compared a gradient at Hg with measurement, so the known error doesn't cover it.", "The remaining notes are on the crystal's structure and ground state.", "The gap in r²SCAN is typically 20 to 30% too narrow, by our tests."], "values": {"sites": {"Hg": {"Vzz_1e21_V_per_m2": -26.6, "asymmetry": 0.45, "Vzz_axis": "at 20° to its shortest bond (to O)", "isotope": "201Hg", "quadrupole_coupling_size_MHz": 249, "highest_NQR_line_MHz": 128}, "As": {"Vzz_1e21_V_per_m2": -4.61, "asymmetry": 0.0, "isotope": "75As", "quadrupole_coupling_size_MHz": 34.6, "highest_NQR_line_MHz": 17.3}, "O1": {"Vzz_1e21_V_per_m2": 13.5, "asymmetry": 0.0, "isotope": "17O", "quadrupole_coupling_size_MHz": 8.36, "highest_NQR_line_MHz": 2.51}, "O2": {"Vzz_1e21_V_per_m2": 11.9, "asymmetry": 0.76, "isotope": "17O", "quadrupole_coupling_size_MHz": 7.38, "highest_NQR_line_MHz": 2.03}, "Br": {"Vzz_1e21_V_per_m2": -4.63, "asymmetry": 0.0, "isotope": "79Br", "quadrupole_coupling_size_MHz": 34.5, "highest_NQR_line_MHz": 17.3}}}, "structure": {"cell": {"a": 8.528}, "sites": [["Hg", "12b", 0.058, 0.3984, 0.3573], ["As", "4a", 0.4826, 0.4826, 0.4826], ["O", "4a", 0.3689, 0.3689, 0.3689], ["O", "12b", 0.1034, 0.125, 0.3981], ["Br", "4a", 0.7393, 0.7393, 0.7393]], "relaxed_in": "r²SCAN", "starting_structure": "a measured one from the Crystallography Open Database"}, "ground_state": {"method": "r²SCAN", "program": "dft", "energy_above_hull_meV_per_atom": 0, "magnetic_order": "none"}, "run_times": {"this_property": ["r²SCAN single point with electric field gradients (36 atoms, 54 k-points): 34 s on 4 vCPUs (Intel Xeon)."]}}